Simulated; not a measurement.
{"formula": "ZrTiAg", "space_group": "P4/nmm", "property": "magnetic ground state among collinear orders", "method": {"name": "r²SCAN", "program": "dft", "known_error": "On metals with no moment on V to Ni or in an f shell in our tests, it told rightly whether a magnet has a net moment or is an antiferromagnet in 4 of 7, gave moments to 7 of 18 that have no magnetic order, and made weak magnets' moments several times too large. Its competing phases and elements may have used any of our builds. Put on one zero, their energies agreed within 0.13 meV per atom in nine of ten, but about one magnetic run in fifty ended in another state."}, "notes": ["The moments are spins alone, and a site's is that within a sphere whose radius is about 0.4 of its atom's shortest bond."], "caution": "Some of these results are doubtful; see the notes after them.", "values": {"magnetic_order": "antiferromagnetic", "kind_of_order_is_decided_in_this_method": true, "net_moment_μB_per_formula_unit": 0.0, "site_moments_μB": {"Zr": [0.06, -0.06], "Ti": [0.54, -0.54]}, "list_of_orders": [{"order": "the ground state's order (spins opposed in half of the Ti–Ti pairs at 2.75 Å)", "energy_meV_per_magnetic_atom": -2.4}, {"order": "no moments", "energy_meV_per_magnetic_atom": 0}]}, "structure": {"origin_choice": 2, "cell": {"a": 3.495, "c": 9.417}, "sites": [["Zr", "2c", 0.25, 0.25, 0.2516], ["Ti", "2c", 0.25, 0.25, 0.933], ["Ag", "2c", 0.25, 0.25, 0.5784]], "relaxed_in": "r²SCAN", "starting_structure": "a calculated one from the Alexandria database"}, "ground_state": {"method": "r²SCAN", "program": "dft", "energy_above_hull_meV_per_atom": 32}, "notes_on_the_results": {"notes": ["By their coarse meshes of k-points, the list's energies can be several meV off.", "Spins are opposed in half of the Ti–Ti pairs at 2.78 Å and in half at 3.49 Å. The spins form (100) layers 1.7 Å apart, two up and two down. Only some starts reach its moments, and DFT often gives such a metal moments that the real one lacks, so this one's may not be real.", "This is the lowest state found from nine collinear starts. The list's distances and energies, per Ti, are from rougher runs with fewer k-points, on the structure relaxed from parallel spins. With the two compared states relaxed and with the full k-points, this state lies 5.2 meV per Ti below the state without moments.", "In its magnetic order, a distortion strains the crystal by up to 0.8% and shifts atoms by up to 0.04 Å, which is averaged out in the structure that is given."]}}